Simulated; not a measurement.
{"material": "amorphous Sn₄₈Zn₃₇Ge₁₅ oxide", "nominal_atomic_percent": {"Ge": 5.7, "O": 61.98, "Sn": 18.25, "Zn": 14.07}, "how_its_cells_were_made": "The learned potential PET-MAD-S 1.6 cooled 6 melts of about 100 atoms (starting temperature 3200 to 3900 K) at 70 to 86 K/ps, with its pressure corrected to DFT's, to 45% of their starting temperature, and then to 300 K in a few ps. VASP, in r²SCAN+rVV10 without spin, then relaxed each glass's atoms and volume at 0 K. Springs kept the hot anions from pairing. So fast a quench leaves more disorder than a real glass has, and the composition may really crystallise or unmix.", "cell": "Number 3 of 6. One cell's values scatter about the glass's.", "atoms_in_the_cell": {"Ge": 5, "O": 62, "Sn": 19, "Zn": 14}, "structure": {"method": "A learned potential's quench, last relaxed in r²SCAN+rVV10 by our DFT code.", "cubic_cell_side_angstrom": 10.692, "positions_angstrom": {"Ge": [[10.27, 1.18, 7.02], [10.07, 8.88, 8.58], [6.16, 4.79, 9.1], [9.31, 6.68, 2.45], [3.66, 2.32, 4.59]], "O": [[5.09, 4.76, 4.25], [6.35, 6.53, 8.73], [1.69, 0.99, 2.2], [5.89, 1.48, 7.41], [3.95, 3.56, 0.97], [7.9, 0.58, 3.91], [0.63, 2.33, 6.0], [5.98, 8.43, 0.18], [9.43, 8.28, 1.55], [7.68, 9.44, 6.63], [3.84, 3.11, 6.18], [7.38, 4.3, 7.92], [3.36, 9.25, 10.36], [6.84, 0.68, 10.01], [0.64, 8.32, 9.64], [6.78, 9.48, 2.39], [1.49, 8.38, 1.47], [9.41, 2.99, 0.32], [5.29, 10.11, 4.62], [9.43, 0.19, 1.17], [8.5, 8.45, 4.28], [10.44, 2.45, 8.32], [3.86, 6.03, 7.01], [9.0, 6.37, 9.58], [3.09, 0.4, 7.27], [5.18, 2.14, 3.86], [4.93, 8.32, 6.25], [7.08, 2.14, 2.0], [6.12, 7.12, 3.95], [7.32, 6.61, 6.13], [2.69, 3.58, 3.87], [10.3, 2.62, 3.33], [3.78, 1.02, 9.7], [8.5, 1.22, 7.32], [1.14, 5.37, 8.85], [7.58, 3.48, 5.05], [1.15, 0.38, 10.27], [2.73, 0.81, 4.69], [0.1, 9.99, 3.27], [7.62, 6.59, 1.6], [1.51, 5.28, 6.04], [4.74, 6.13, 1.29], [4.72, 0.61, 1.48], [9.87, 7.77, 7.2], [4.65, 3.93, 8.97], [5.44, 9.51, 8.57], [0.11, 6.98, 3.62], [8.78, 5.51, 3.75], [10.31, 0.17, 5.52], [10.1, 5.51, 1.32], [1.5, 3.21, 0.4], [2.77, 8.53, 7.69], [2.05, 5.87, 0.71], [0.26, 10.35, 7.94], [2.06, 8.83, 5.04], [6.79, 4.33, 10.65], [9.77, 4.93, 6.69], [2.86, 6.18, 3.72], [3.89, 8.38, 2.36], [3.61, 6.58, 9.49], [8.52, 9.3, 9.26], [2.36, 3.13, 8.47]], "Sn": [[4.07, 2.13, 7.99], [8.77, 9.81, 2.79], [1.95, 7.87, 3.36], [5.16, 10.29, 10.51], [4.71, 7.59, 8.11], [6.64, 8.58, 5.21], [0.75, 1.15, 4.08], [5.87, 7.61, 2.05], [2.77, 4.47, 10.06], [6.95, 5.32, 4.61], [3.41, 5.11, 5.32], [6.01, 0.58, 3.05], [0.76, 3.92, 7.37], [7.13, 10.63, 8.13], [3.28, 7.46, 0.61], [2.26, 10.11, 8.9], [8.48, 6.1, 7.66], [0.65, 10.19, 1.29], [3.58, 9.79, 5.78]], "Zn": [[8.63, 4.78, 0.17], [0.24, 2.14, 10.11], [3.01, 1.79, 1.0], [8.18, 1.54, 0.45], [7.95, 7.88, 10.64], [2.03, 6.69, 7.68], [8.38, 2.47, 3.61], [0.1, 3.6, 1.73], [7.3, 2.69, 6.74], [3.74, 4.88, 2.47], [5.78, 3.2, 1.15], [9.57, 9.11, 5.74], [0.32, 6.46, 10.44], [10.45, 5.65, 4.99]]}}, "density": {"method": "The volume that VASP's r²SCAN+rVV10 gave after the learned potential's quench.", "known_error": "It was 4% from the measured density (root mean square) in 45 oxide glasses and dense films.", "g_per_cm3": 6.15}, "thermal_conductivity": {"method": "Calculated by the harmonic theory of Allen and Feldman, in r²SCAN+rVV10 without spin, by our plane-wave PAW DFT code. That relaxed the cell's atoms again at its volume, to 0.003 eV/Å, and found its force constants by perturbation theory, at 500 eV and Γ. They were interpolated to 4×4×4 wavevectors, with the long-ranged forces of the Born charges. A mode's diffusivity sums its couplings to the others by the heat flux, and we gave that sum's delta function a Gaussian's standard deviation of 1 meV, which is four spacings of the lower half of the modes. The modes have Bose–Einstein statistics, and the structure is frozen at every temperature. Anharmonicity, the long free paths of sound waves, any electrons' heat and a film's interfaces are left out.", "known_error": "It usually reads low, and it failed its check on films. For about 55 bulk oxide glasses at room temperature, it gave a median 0.8 of the measured value, and 0.65 to 1.1 for eight in ten. About a quarter of those were measured as diffusivities, which we multiplied by our own heat capacities. For 19 oxide and nitride films the median was 0.8 too, but that range was 0.5 to 1.6, and it predicted the changes between one laboratory's films no better than assuming none. In–Zn and In–Ga–Zn oxides read 0.45 to 0.75, and no oxide of Hf or Zr could be checked. Other temperatures are nearly unchecked, and the cold values can be much lower still, as Si₃N₄'s was at 100 K.", "at_300_k_w_per_m_k": 0.817, "along_x_y_and_z_at_300_k_w_per_m_k": [0.823, 0.78, 0.848], "by_temperature_w_per_m_k": {"100 K": 0.453, "150 K": 0.6, "200 K": 0.699, "250 K": 0.769, "300 K": 0.817, "400 K": 0.876, "500 K": 0.909, "600 K": 0.928}}, "dielectric_response": {"method": "Perturbation theory in r²SCAN+rVV10 by our DFT code, on a shifted 2×2×2 mesh, with the ions' part from the harmonic modes at Γ. One soft mode can dominate that part in a cell.", "known_error": "These weren't themselves checked against measurements. In 356 oxide cells both constants were a median 2% above those of a method in VASP, whose static constant erred by about 25% against measured oxides. That one was 1.6 to 1.8 times too high for five of nine films with much La or Zr, and only 0.4 to 0.6 of the four highest measured constants, those of Nb₂O₅, SrTa₂O₆, LaLuO₃ and a bismuth borate.", "electronic_dielectric_constant": 4.16, "static_dielectric_constant": 13.8, "mean_born_charges_e": {"Ge": 3.49, "O": -2.04, "Sn": 4.1, "Zn": 2.22}}, "run_times": ["r²SCAN+rVV10 relaxation, perturbation theory with a field and Allen–Feldman sums in our DFT code (100 atoms): 588 s on 16 vCPUs (AMD EPYC)."]}